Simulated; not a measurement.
{"formula": "Gd", "space_group": "P6_3/mmc", "property": "the elastic constants, and the bulk, shear and Young's moduli", "method": {"name": "small strains, starting from the crystal as relaxed in rVV10", "program": "VASP 6.6.1", "run_in": "rVV10", "as_run": ["VASP strained the relaxed crystal, in rVV10."], "in_general": "The cell is strained slightly along each independent direction, its atoms are relaxed, and the elastic constants are read from the stresses, in the ground state's own method and magnetic order. The moduli are Hill's means for a dense polycrystal at 0 K. They say how a perfect crystal gives at first, and nothing of when it yields or breaks. Our DFT code, VASP or ABINIT gives the forces and stresses, and our own scripts fit the constants to them. Outside our DFT code they also relax the atoms, and they correct VASP's stress for its cutoff."}, "notes": ["VASP strained the relaxed crystal, in rVV10."], "values": {"bulk_modulus_in_GPa": 38, "shear_modulus_in_GPa": 23, "Young's_modulus_in_GPa": 57}, "structure": {"cell": {"a": 3.611, "c": 5.765}, "sites": [["Gd", "2c", "1/3", "2/3", 0.25]], "relaxed_in": "rVV10", "starting_structure": "a measured one from the Crystallography Open Database"}, "notes_on_the_results": {"notes": ["Elastic constants in GPa (atoms relaxed under strains of about 2%, x along a and y in the plane of a and b): C₁₁ = 71.7, C₁₂ = 25.4, C₁₃ = 17.3, C₃₃ = 76.2, C₄₄ = 20.1.", "A polycrystal, by Hill's mean: bulk modulus 37.8 GPa, shear modulus 23.1 GPa, Young's modulus 57.5 GPa, Poisson's ratio 0.25."]}, "run_times": {"this_calculation": ["The learned potential PET-OMat, finite-difference Hessian to precondition DFT's relaxation, 5 runs (2 atoms): 1 to 8 s each on 4 vCPUs (AMD EPYC), summing to 19 s.", "VASP, rVV10 relaxation in a fixed cell for the elastic constants, 5 runs (2 atoms, 7,406 k-points, spin-polarised): from 2.9 min (1 step) to 43 min (2 steps) on 16 vCPUs (AMD EPYC), summing to 96 min.", "Together these used 26 vCPU-hours."]}}